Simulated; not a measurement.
{"material": "Im-3m Mo(100) on R-3c GaF₃(01-12)", "family": "metals on semiconductors and insulators", "design": {"substrate": "GaF3", "film": "Mo", "fit": 1}, "method": "One abrupt interface between two stoichiometric slabs in vacuum, at 0 K, with the film strained to the substrate. Indices are on the axes of each space group's standard setting. Each crystal was relaxed beforehand in r²SCAN+rVV10 in VASP. The learned potential PET-MAD ranked its faces and endings, and with D3 chose the arrangement, and but for magnetic metals and some other magnets set the film's thinning and inner displacements and each slab's far face, which DFT holds as they are. r²SCAN+rVV10 in our DFT code (PAW, 480 eV, dipole correction) relaxed up to 6 Å on each side of the interface, and the same atoms of each slab alone, for up to three pairs of endings. The values are those of the pair with the highest work of separation less the cost of its two cuts, which is the potential's less what the bare slabs gain in DFT. Band edges are those of the unstrained bulk crystals in HSE06, plus any spin–orbit shift from r²SCAN in VASP, lined up by the atoms' potentials in each slab's middle, and followed to the interface along any field there.", "check_against_measurements": {"summary": "The barriers were compared with published measurements on 249 pairs, whatever face was measured and with a pair's two barriers related by its measured gap, and were 0.45 eV off for electrons and 0.53 for holes (root mean square), with the largest misses on wide gaps. Their differences between two substrates under one metal beat predicting none, though for electrons only narrowly without the gaps of over 5 eV, but those between two metals on one substrate didn't: they were 0.44 eV off against 0.38, though 70% of those measured at 0.2 eV or more had the right sign. The works were compared with those of 62 pairs, mostly from liquid drops on ceramics or glass and then raised by 28% (the median by which the solid metals' calculated surface energies exceed their liquids' measured surface tensions), and were 0.76 J/m² too high on average, most of all on nitrides, SiC and diamond, and their differences were worse than predicting none (1.04 against 0.54 J/m²). The dipole is unchecked. Where two metals' barriers were calculated to differ by 0.65 eV or more, the measured difference was typically a third of that, so a ranking of metals is the calculation's, and may not hold in real contacts. The 25 electron barriers that were calculated at 0.6 eV or less, with 1.5 eV or more for holes, were 0.5 eV too low on average. About a fifth of the library was added after this comparison: most of its magnets, ordered alloys and semimetals, every crystal of over 24 atoms, and those with Pr, Nd or a noble gas. Eleven electron barriers with those metals, seven of them Cr's, were then 0.77 eV off, or 0.43 without Cr on BN, which was 2.2 eV too low. Three more were stopped unfinished.", "properties": {"electron barrier": {"bar": "missed, with an error in a change of substrate of 0.63 eV, against a bar of 0.40 and 1.31 for predicting no change", "least_change_taken_as_resolved": "0.65 eV"}, "hole barrier": {"bar": "missed, with an error in a change of substrate of 0.80 eV, against a bar of 0.40 and 1.71 for predicting no change", "least_change_taken_as_resolved": "0.8 eV"}}, "failed": {"a barrier's change between two metals on one substrate": "an error of 0.44 eV, against a bar of 0.40 and 0.38 for predicting no change", "work of separation": "an error in a change of 1.04 J/m², against a bar of 0.45 and 0.54 for predicting no change"}}, "known_limit": "Against measurements of liquid metals on crystals with a gap, this method's works of separation did worse than predicting no change. They are those of ideal, clean faces, and can be many times the measured ones, above all on diamond, SiC and nitrides. Our DFT code often warns that a k-mesh, which is shifted off Γ, lacks the crystal's symmetry. For 107 bulk crystals with that warning, the HSE06 gaps were within 0.1 eV of VASP's. Its effect on the slabs is untested.", "warnings": ["Nothing tests how far the two crystals would react in time, or whether this interface could be grown. Other faces, endings or oxygen contents can give very different values."], "caution": "Some of these results are doubtful; see the notes after them.", "substrate": {"formula": "GaF3", "space_group": "R-3c", "lattice_lengths_A": [4.829, 4.829, 13.186], "face": "(01-12)", "cells_in_the_ending": 1, "outer_planes_before_relaxing": "F, F₂ at 1.3 Å, Ga₂ at 1.8 Å, F₂ at 2.2 Å (the cut goes through a plane of F₂, and leaves it partly filled, with F)", "on_the_relaxed_bare_face": "each element's outermost atom lies at a depth of 0.0 Å for F and 1.6 Å for Ga", "hse06_gap_eV": 7.76, "r2scan_rvv10_gap_without_spin_orbit_coupling_eV": 6.19, "spin_orbit_coupling_included": true, "bare_ionisation_energy_eV": 13.29, "bare_electron_affinity_eV": 5.52}, "film": {"formula": "Mo", "space_group": "Im-3m", "lattice_lengths_A": [3.149, 3.149, 3.149], "face": "(100)", "cells_in_the_ending": 1, "outer_planes_before_relaxing": "Mo, Mo at 1.6 Å", "note": "The lattice lengths are the unstrained crystal's, and the bare levels the strained film's.", "bare_work_function_eV": 3.91}, "fit": "5 cells of Mo(100) on 2 of GaF₃(01-12), with [02-1] along [20-2-1], in 50.3 Å² and 136 atoms; the film is strained by +4.5% and −3.0% in the plane and −0.3% along its normal", "values": {"electron_barrier_eV": 1.75, "hole_barrier_eV": 6.02, "work_of_separation_J_per_m2": 1.82, "shortest_distance_across_A": 2.17, "interface_dipole_eV": -3.36}, "standard_errors": {}, "definitions": {"electron_barrier_eV": "The substrate's conduction edge less the Fermi level.", "hole_barrier_eV": "The Fermi level less the substrate's valence edge.", "work_of_separation_J_per_m2": "The energy to part the interface into two relaxed slabs, with the film still strained.", "shortest_distance_across_A": "The shortest distance between an atom of the substrate and one of the film.", "interface_dipole_eV": "How far joining raises the film's levels against the substrate's, from where a common vacuum level puts them."}, "search": ["the learned potential PET-MAD, with D3's dispersion, relaxed 32 placings, and has a work of separation of 1.67 J/m² for this one", "GaF₃ ends, before relaxing and in one cell of its face, in F, F₂ at 1.3 Å, Ga₂ at 1.8 Å, F₂ at 2.2 Å (the cut goes through a plane of F₂, and leaves it partly filled, with F)"], "other_endings": [], "bonding": "shortest distance across 2.17 Å (Mo–F, the film's atom first); contacts within 1.17 times their covalent radii and 0.7 Å of both atoms' shortest: Mo–F 15.9 per nm² at 2.17–2.40 Å, Mo–Ga 6.0 per nm² at 2.71–3.00 Å", "structure": {"cell_A": [[4.829, 5.205, 0.0], [-4.829, 5.205, 0.0], [0.0, 0.0, 46.08]], "symbols": "F F F Ga Ga F F F F F F Ga Ga F F F F F F Ga Ga F F F F F F Ga Ga F F F F F F Ga Ga F F F F F F Ga Ga F F F F F F Ga Ga F F F F F F Ga Ga F F F F F F Ga Ga F F F F F F Ga Ga F F F F F F Ga Ga F F F F F F Ga Ga F F F Mo Mo Mo Mo Mo Mo Mo Mo Mo Mo Mo Mo Mo Mo Mo Mo Mo Mo Mo Mo Mo Mo Mo Mo Mo Mo Mo Mo Mo Mo Mo Mo Mo Mo Mo Mo Mo Mo Mo Mo", "substrate_atoms": 96, "positions_from_the_learned_potential_A": [[1.8, 4.51, 6.62], [-0.79, 5.44, 7.9], [-1.34, 7.99, 7.84], [2.46, 4.38, 8.23], [-0.0, 1.75, 8.57], [0.97, 3.29, 8.85], [-3.27, 6.01, 8.84], [-0.72, 6.81, 10.25], [3.03, 4.22, 10.1], [1.52, 2.46, 11.46], [0.89, 5.07, 11.46], [0.01, 1.45, 11.98], [2.43, 4.06, 11.9], [-1.54, 5.66, 12.42], [-0.88, 8.26, 12.42], [1.76, 3.87, 13.7], [0.66, 1.27, 13.7], [3.95, 4.69, 14.99], [-1.54, 7.29, 14.99], [2.41, 3.69, 15.47], [0.0, 1.09, 15.47], [0.88, 2.69, 15.95], [-3.29, 5.3, 15.95], [-0.66, 6.11, 17.24], [3.07, 3.51, 17.24], [1.54, 1.72, 18.52], [0.88, 4.32, 18.52], [-0.0, 0.72, 19.0], [2.41, 3.33, 19.0], [3.29, 4.93, 19.48], [-0.88, 7.54, 19.48], [1.76, 3.15, 20.77], [-4.17, 5.75, 20.77], [-0.88, 9.17, 22.05], [-1.54, 6.56, 22.05], [2.42, 2.96, 22.53], [0.01, 0.36, 22.46], [0.9, 1.94, 22.99], [1.51, 4.56, 23.0], [-0.71, 5.43, 24.24], [-1.79, 8.04, 24.41], [-3.09, 6.0, 25.24], [0.71, 3.36, 25.28], [-4.63, 5.11, 25.74], [2.22, 2.43, 26.12], [3.76, 4.24, 26.82], [-0.29, 6.63, 26.72], [1.24, 4.8, 27.41], [-3.03, 4.51, 6.62], [4.04, 5.44, 7.9], [-1.34, 2.79, 7.84], [-2.37, 4.38, 8.23], [-0.0, 6.96, 8.57], [0.97, 8.49, 8.85], [1.56, 6.01, 8.84], [-0.72, 1.61, 10.25], [-1.8, 4.22, 10.1], [1.52, 7.67, 11.46], [-3.94, 5.07, 11.46], [0.01, 6.66, 11.98], [-2.4, 4.06, 11.9], [3.29, 5.66, 12.42], [-0.88, 3.06, 12.42], [-3.07, 3.87, 13.7], [0.66, 6.47, 13.7], [-0.88, 4.69, 14.99], [-1.54, 2.08, 14.99], [-2.41, 3.69, 15.47], [0.0, 6.29, 15.47], [0.88, 7.9, 15.95], [1.54, 5.3, 15.95], [-0.66, 0.91, 17.24], [-1.76, 3.51, 17.24], [1.54, 6.93, 18.52], [-3.95, 4.32, 18.52], [-0.0, 5.93, 19.0], [-2.41, 3.33, 19.0], [-1.54, 4.93, 19.48], [-0.88, 2.33, 19.48], [1.76, 8.35, 20.77], [0.66, 5.75, 20.77], [-0.88, 3.96, 22.05], [3.29, 6.56, 22.05], [-2.4, 2.96, 22.55], [0.0, 5.57, 22.47], [0.9, 7.15, 23.0], [-3.31, 4.55, 23.0], [4.1, 5.41, 24.21], [-1.79, 2.81, 24.44], [1.73, 5.94, 25.25], [0.81, 8.61, 25.33], [0.18, 5.03, 25.78], [2.21, 7.57, 26.15], [-1.27, 4.35, 26.82], [-0.49, 1.48, 26.62], [-3.6, 4.85, 27.37], [-1.11, 7.51, 39.46], [-0.13, 9.59, 38.12], [-1.1, 7.51, 36.46], [-0.13, 9.59, 34.94], [-1.1, 7.51, 33.33], [-0.13, 9.6, 31.84], [-1.09, 7.49, 30.2], [-0.27, 9.52, 28.84], [0.83, 1.26, 39.46], [1.8, 3.35, 38.12], [0.83, 1.27, 36.46], [1.8, 3.35, 34.94], [0.84, 1.26, 33.34], [1.8, 3.35, 31.82], [0.84, 1.27, 30.18], [1.84, 3.12, 28.71], [-0.14, 4.38, 39.46], [0.83, 6.47, 38.12], [-0.13, 4.39, 36.46], [0.84, 6.47, 34.94], [-0.13, 4.39, 33.34], [0.84, 6.47, 31.8], [-0.14, 4.37, 30.19], [0.8, 6.61, 28.66], [-3.04, 3.34, 39.46], [-2.06, 5.43, 38.12], [-3.03, 3.35, 36.46], [-2.06, 5.43, 34.94], [-3.03, 3.34, 33.34], [-2.06, 5.41, 31.8], [-3.03, 3.33, 30.19], [-1.92, 5.41, 28.71], [2.76, 5.43, 39.46], [-1.1, 2.3, 38.12], [2.77, 5.43, 36.46], [-1.1, 2.31, 34.94], [2.76, 5.43, 33.34], [-1.1, 2.31, 31.81], [2.77, 5.46, 30.18], [-1.09, 2.23, 28.69]], "relaxed_positions_A": [[1.8, 4.51, 6.62], [-0.79, 5.44, 7.9], [-1.34, 7.99, 7.84], [2.46, 4.38, 8.23], [-0.0, 1.75, 8.57], [0.97, 3.29, 8.85], [-3.27, 6.01, 8.84], [-0.72, 6.81, 10.25], [3.03, 4.22, 10.1], [1.52, 2.46, 11.46], [0.89, 5.07, 11.46], [0.01, 1.45, 11.98], [2.43, 4.06, 11.9], [-1.54, 5.66, 12.42], [-0.88, 8.26, 12.42], [1.76, 3.87, 13.7], [0.66, 1.27, 13.7], [3.95, 4.69, 14.99], [-1.54, 7.29, 14.99], [2.41, 3.69, 15.47], [0.0, 1.09, 15.47], [0.88, 2.69, 15.95], [-3.29, 5.3, 15.95], [-0.66, 6.11, 17.24], [3.07, 3.51, 17.24], [1.54, 1.72, 18.52], [0.88, 4.32, 18.52], [0.0, 0.72, 19.0], [2.41, 3.33, 19.0], [3.29, 4.93, 19.48], [-0.88, 7.54, 19.48], [1.76, 3.15, 20.77], [-4.17, 5.75, 20.77], [-0.88, 9.17, 22.05], [-1.54, 6.56, 22.05], [2.43, 2.96, 22.56], [0.0, 0.36, 22.48], [0.88, 1.96, 22.96], [1.52, 4.57, 22.96], [-0.71, 5.42, 24.26], [-1.77, 8.04, 24.37], [-3.09, 6.01, 25.18], [0.74, 3.39, 25.22], [-4.61, 5.15, 25.76], [2.22, 2.44, 26.1], [3.75, 4.3, 26.8], [-0.41, 6.58, 26.76], [1.25, 4.83, 27.44], [-3.03, 4.51, 6.62], [4.04, 5.44, 7.9], [-1.34, 2.79, 7.84], [-2.37, 4.38, 8.23], [-0.0, 6.96, 8.57], [0.97, 8.49, 8.85], [1.56, 6.01, 8.84], [-0.72, 1.61, 10.25], [-1.8, 4.22, 10.1], [1.52, 7.67, 11.46], [-3.94, 5.07, 11.46], [0.01, 6.66, 11.98], [-2.4, 4.06, 11.9], [3.29, 5.66, 12.42], [-0.88, 3.06, 12.42], [-3.07, 3.87, 13.7], [0.66, 6.47, 13.7], [-0.88, 4.69, 14.99], [-1.54, 2.08, 14.99], [-2.41, 3.69, 15.47], [0.0, 6.29, 15.47], [0.88, 7.9, 15.95], [1.54, 5.3, 15.95], [-0.66, 0.91, 17.24], [-1.76, 3.51, 17.24], [1.54, 6.93, 18.52], [-3.95, 4.32, 18.52], [0.0, 5.93, 19.0], [-2.41, 3.33, 19.0], [-1.54, 4.93, 19.48], [-0.88, 2.33, 19.48], [1.76, 8.35, 20.77], [0.66, 5.75, 20.77], [-0.88, 3.96, 22.05], [3.29, 6.56, 22.05], [-2.4, 2.95, 22.59], [-0.0, 5.57, 22.5], [0.87, 7.17, 22.97], [-3.31, 4.56, 22.98], [4.11, 5.41, 24.22], [-1.81, 2.79, 24.42], [1.67, 5.96, 25.25], [0.79, 8.64, 25.34], [0.17, 5.01, 25.83], [2.18, 7.57, 26.21], [-1.22, 4.2, 26.87], [-0.48, 1.54, 26.58], [-3.58, 4.95, 27.39], [-1.06, 7.55, 39.42], [-0.09, 9.64, 38.08], [-1.05, 7.56, 36.43], [-0.09, 9.64, 34.9], [-1.05, 7.55, 33.3], [-0.09, 9.65, 31.82], [-1.04, 7.55, 30.21], [-0.29, 9.57, 28.82], [0.87, 1.3, 39.42], [1.84, 3.39, 38.08], [0.88, 1.31, 36.43], [1.85, 3.39, 34.9], [0.88, 1.3, 33.29], [1.83, 3.38, 31.79], [0.88, 1.26, 30.17], [1.91, 3.08, 28.71], [-0.1, 4.43, 39.42], [0.88, 6.51, 38.08], [-0.09, 4.43, 36.43], [0.88, 6.51, 34.9], [-0.08, 4.44, 33.3], [0.89, 6.53, 31.78], [-0.08, 4.4, 30.17], [0.85, 6.69, 28.66], [-2.99, 3.39, 39.42], [-2.02, 5.47, 38.08], [-2.99, 3.39, 36.43], [-2.02, 5.47, 34.9], [-2.97, 3.39, 33.29], [-1.99, 5.45, 31.78], [-2.98, 3.41, 30.15], [-1.89, 5.59, 28.71], [2.8, 5.47, 39.42], [-1.05, 2.35, 38.08], [2.81, 5.47, 36.43], [-1.05, 2.35, 34.9], [2.81, 5.48, 33.3], [-1.06, 2.35, 31.78], [2.79, 5.54, 30.19], [-0.97, 2.31, 28.7]], "largest_force_eV_per_A": 0.064}, "notes_on_the_results": {"warnings": ["GaF₃'s bare levels, and so the dipole, are those of its partly filled plane, and may be far from a real surface's. So may the line-up, where the crystals hardly bond.", "The crystals have begun to react or mix, and the values include that. These atoms have lost at least half of their shortest bonds to their own crystal, and are bonded to the other: 2 F of GaF₃ (from Ga to Mo).", "The calculated cell of GaF₃ differs in shape from its measured one by over 5%, so the fit and the strains may not be the real crystal's."]}, "run_times": ["structure search with the learned potential PET-MAD and D3 (136 atoms): 362 s on 16 vCPUs (AMD EPYC).", "r²SCAN+rVV10 potentials and edges of a bulk crystal in our DFT code (8 atoms): 7 s on 16 vCPUs (AMD EPYC).", "HSE06 band edges of a bulk crystal in our DFT code (8 atoms): 15 s on 16 vCPUs (Intel Xeon).", "r²SCAN+rVV10 relaxation of a slab in our DFT code, 3 runs (40 to 136 atoms): 34 to 409 s each on 16 vCPUs (Intel Xeon).", "r²SCAN+rVV10 single point of a slab in our DFT code (136 atoms): 299 s on 60 vCPUs (Intel Xeon).", "r²SCAN+rVV10 single point of a slab in our DFT code, 2 runs (40 to 96 atoms): 55 to 181 s each on 16 vCPUs (Intel Xeon)."]}